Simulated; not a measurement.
{"formula": "LaTiGe3", "space_group": "P6_3/mmc", "property": "Seebeck coefficient against doping and temperature", "of": {"carriers": "holes"}, "method": {"name": "Boltzmann equation at a constant relaxation time, on HSE06's bands with spin–orbit coupling, as our own script fitted them to its levels and r²SCAN's", "program": "The DFT code and BoltzTraP2 26.3.1", "known_error": "In our tests on five undoped semimetals at 300 K, it had the wrong sign in two, and missed the measured coefficients by 8 to 79 μV/K, while it gave another, Fe₂VAl, a false gap of about 1 eV. In later tests with the DFT code on ScAs and WSi₂, whose bands overlap by over 1 eV, it had the right signs, and missed their small coefficients by up to 7 μV/K. Our only test on a doped crystal whose bands overlap by over 0.1 eV in r²SCAN was Cu₃SbSe₄, which is really a semiconductor, and there it missed measured coefficients by up to 370 μV/K."}, "notes": ["Each mass is that of one parabolic band with as many holes and the same conductivity or Seebeck coefficient. Those are of the holes alone, and count the undoped crystal's own among them.", "The values without an axis are for grains of all orientations side by side.", "While one sign of carrier conducts, the coefficient depends on how the relaxation time changes with energy, and not on its length. The second set of values has scattering in proportion to the density of states, which in doped crystals missed measurements by more, nearly always falling short, and sometimes had the wrong sign. Among undoped semimetals it had the measured sign in CoSi, NbP, NbAs, TaAs and ScAs, but on r²SCAN's bands not in Fe₂VAl.", "Doping only moves the Fermi level in the static crystal's bands, which is crude at 10²¹ per cm³. Phonon drag and polarons are left out, and whether the crystal can be so doped or so heated isn't calculated."], "caution": "Some of these results are doubtful; see the notes after them.", "values": {"net_doping_per_cm3": [1e+18, 1e+19, 1e+20, 1e+21], "seebeck_coefficient_microvolt_per_K": {"300 K": [-10, -10, -9, 1], "600 K": [-14, -13, -13, -4], "900 K": [-16, -16, -15, -8]}, "seebeck_coefficient_with_scattering_by_density_of_states_microvolt_per_K": {"300 K": [0, 0, 2, 19], "600 K": [11, 11, 13, 31], "900 K": [25, 25, 26, 38]}, "seebeck_coefficient_by_axis_microvolt_per_K": {"a": {"300 K": [-17, -17, -16, -3], "600 K": [-22, -22, -22, -12], "900 K": [-25, -25, -25, -16]}, "c": {"300 K": [2, 2, 2, 6], "600 K": [2, 2, 3, 7], "900 K": [0, 0, 1, 6]}}, "conductivity_over_relaxation_time_1e18_per_ohm_m_s": {"300 K": [170, 170, 170, 170], "600 K": [180, 180, 180, 170], "900 K": [180, 180, 180, 170]}, "conductivity_over_relaxation_time_by_axis_1e18_per_ohm_m_s": {"a": {"300 K": [170, 170, 160, 150], "600 K": [170, 170, 170, 150], "900 K": [170, 170, 170, 160]}, "c": {"300 K": [190, 190, 190, 200], "600 K": [200, 200, 200, 200], "900 K": [200, 200, 200, 210]}}, "undoped_seebeck_coefficient_microvolt_per_K": {"300 K": -10, "600 K": -14, "900 K": -16}, "undoped_seebeck_coefficient_with_scattering_by_density_of_states_microvolt_per_K": {"300 K": 0, "600 K": 11, "900 K": 25}, "undoped_seebeck_coefficient_by_axis_microvolt_per_K": {"a": {"300 K": -17, "600 K": -22, "900 K": -25}, "c": {"300 K": 2, "600 K": 2, "900 K": 0}}, "undoped_conductivity_over_relaxation_time_1e18_per_ohm_m_s": {"300 K": 170, "600 K": 180, "900 K": 180}, "undoped_conductivity_over_relaxation_time_by_axis_1e18_per_ohm_m_s": {"a": {"300 K": 170, "600 K": 170, "900 K": 170}, "c": {"300 K": 190, "600 K": 200, "900 K": 200}}, "undoped_carriers_of_each_sign_per_cm3": {"300 K": 1.2e+21, "600 K": 1.3e+21, "900 K": 1.4e+21}, "fermi_level_below_the_valence_band_top_eV": {"300 K": [0.88, 0.88, 0.88, 0.97], "600 K": [0.88, 0.88, 0.89, 0.97], "900 K": [0.89, 0.89, 0.9, 0.98]}, "conductivity_mass_in_electron_masses": {"300 K": [0.36, 0.36, 0.36, 0.37], "600 K": [0.36, 0.36, 0.36, 0.38], "900 K": [0.37, 0.37, 0.37, 0.4]}, "seebeck_mass_in_electron_masses": {"300 K": [0.65, 0.65, 0.67, 0.75], "600 K": [0.61, 0.61, 0.62, 0.63], "900 K": [0.57, 0.57, 0.58, 0.58]}, "highest_power_factor_over_relaxation_time_1e10_W_per_m_K2_s": {"300 K": 0.01}, "doping_at_that_power_factor_per_cm3": {"300 K": 1e+21}, "seebeck_coefficient_at_that_power_factor_microvolt_per_K": {"300 K": 1}, "overlap_of_these_bands_eV": 1.2}, "structure": {"cell": {"a": 6.298, "c": 5.945}, "sites": [["La", "2c", "1/3", "2/3", 0.25], ["Ti", "2a", 0, 0, 0], ["Ge", "6h", 0.8024, 0.6048, 0.25]], "relaxed_in": "r²SCAN", "starting_structure": "a calculated one from the Materials Project"}, "ground_state": {"method": "r²SCAN", "program": "dft", "energy_above_hull_meV_per_atom": 0, "magnetic_order": "none"}, "notes_on_the_results": {"notes": ["The bands are r²SCAN's, corrected by a fit to HSE06's own levels at 60 k-points. Near the edges the fit misses a point that is left out of it by about 22 meV, on average.", "The bands have an overlap of 1.20 eV, against an overlap of 1.13 eV in r²SCAN with spin–orbit coupling. A narrow gap or an overlap can change much with the method, and these results with it. HSE06 was made self-consistent on a thin k-mesh, which can widen a narrow gap by about 0.05 eV. HSE06 places f bands only roughly, so these results would be unreliable if the narrow f bands of La lay near a band edge, which this calculation doesn't tell.", "Within 0.3 eV of their top, the valence bands have maxima at a point near k = (0.15, 0, 0.5) (6 valleys). Here k is in the reciprocal axes of the conventional cell. Valleys with a barrier of under 15 meV between them count as one.", "BoltzTraP2 interpolated the bands from 634 k-points that symmetry leaves distinct, and misses further points in and around the overlap by about 6 meV.", "If the real crystal has a gap, even HSE06 may leave it too narrow or closed, since the structure was relaxed without one, which can move the bonds that set it.", "The undoped crystal's own electrons and holes change the coefficient by 10 μV/K or more up to 10²¹ per cm³ at 300 K, up to 10²¹ at 600 K and up to 10²¹ at 900 K, and the second set's often at heavier doping and lower temperature too. Those values, of which some even have their sign reversed, hang on the overlap, and on giving electrons and holes the same relaxation time.", "The undoped values hang on the overlap, and the coefficient above all on the assumption that electrons and holes have the same relaxation time. At 600 and 900 K the two sets disagree even in its sign, so the bands alone don't settle it.", "The highest power factor is sought among the dopings of 10¹⁷ to 10²¹ per cm³ that give the coefficient the carriers' own sign, and leave the Fermi level within 0.5 eV of the overlap. At 300 K it is still rising at one of those limits. At 600 and 900 K there is no such doping. At 300 K its coefficient is under 100 μV/K in size, so the carriers' own conduction of heat would leave a poor thermoelectric."]}, "run_times": {"this_property": ["r²SCAN+SOC single point with band energies, 13 runs (10 atoms, 7×7×7 k-mesh): from 14 s (bands at 15 k-points) to 36 s (bands at 83 k-points) on 16 vCPUs (AMD EPYC), summing to 5.8 min.", "Gaussian-process model of a hybrid's correction to the bands, 5 runs: 2 s each on 4 vCPUs (Intel Xeon), summing to 10 s.", "HSE06+SOC single point with band energies, 4 runs (10 atoms, 3×3×3 k-mesh, light settings): from 8.9 min (bands at 12 k-points) to 17 min (bands at 18 k-points) on 16 vCPUs (AMD EPYC), summing to 51 min.", "BoltzTraP2, band interpolation and Boltzmann transport (10 atoms, 17 bands, 634 irreducible k-points): 31 s on 4 vCPUs (Intel Xeon).", "BoltzTraP2, band interpolation and search for valleys (10 atoms, 17 bands, 634 irreducible k-points): 19 s on 4 vCPUs (Intel Xeon).", "Together these used 15 vCPU-hours."]}}